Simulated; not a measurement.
{"formula": "CaPd3Bi3", "space_group": "C2/m", "property": "Bader charges", "method": {"name": "r²SCAN, with Bader's analysis of the density", "program": "our DFT code", "known_error": "In our tests on over 100 crystals, our DFT code's and VASP's mean charges of an element differed by 0.01 e in the median, and by about 0.3 e at most, in perchlorates, where our DFT code's match a calculation with all the electrons."}, "notes": ["Sites are numbered by element in the order of the structure's list, and are given only where an element's atoms differ by 0.05 e or more.", "A Bader charge is not an oxidation state: in a salt it's usually smaller, and in an alloy it also counts how the atoms share the space.", "Our own script averages the atoms' charges, and gives any maximum of the density on a bond between two like atoms of a non-metal or metalloid to those atoms.", "Electrons between the atoms, as in an electride, count as an atom's unless the density has a maximum there.", "The values leave out spin–orbit coupling."], "values": {"mean_charges_e": {"Ca": 1.41, "Pd": -0.56, "Bi": 0.09}, "charges_of_unlike_sites_e": {"Bi1": -0.15, "Bi2": 0.38, "Bi3": 0.03}, "mean_basin_volumes_Å3": {"Ca": 14.6, "Pd": 21.2, "Bi": 28.7}}, "structure": {"cell": {"a": 9.567, "b": 10.038, "c": 6.929, "beta": 98.84}, "sites": [["Ca", "4i", 0.2296, 0, 0.0334], ["Pd", "4i", 0.4443, 0, 0.7948], ["Pd", "8j", 0.2505, 0.2694, 0.2818], ["Bi", "4g", 0, 0.2578, 0], ["Bi", "4h", 0, 0.3222, 0.5], ["Bi", "4i", 0.1683, 0, 0.5035]], "relaxed_in": "r²SCAN", "starting_structure": "a calculated one from the Alexandria database"}, "ground_state": {"method": "r²SCAN", "program": "our DFT code", "energy_above_hull_meV_per_atom": 85, "magnetic_order": "none"}, "run_times": {"this_property": ["Our DFT code, r²SCAN single point with Bader charges (14 atoms, 270 k-points): 37 s on 16 vCPUs (Intel Xeon)."]}}